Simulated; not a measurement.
{"formula": "Zr3Pd3Sb4", "space_group": "I-43d", "property": "refractive index and optical absorption", "method": {"name": "r²SCAN by independent particles, moved to HSE06's gap, without excitons, local fields, phonons or spin–orbit coupling", "program": "dft", "known_error": "In our tests on 54 crystals with direct gaps over 1.2 eV, it missed the refractive index measured below the gap by 3% on average, while Abbe numbers were about a quarter too high, and absorption near the edge was often only half the measured."}, "notes": ["If p, d or f levels of Sb form a band edge, spin–orbit coupling mixes them, which can brighten a weak or forbidden transition, though not one that parity forbids.", "The onsets share the error of HSE06's gap. In our tests on nine compounds of Pd, Pt or Ir without moments, none an oxide, fluoride or chloride, HSE06 missed the measured gap by 0.3 eV on average, either way.", "Coordinates of k are in the reciprocal axes of the conventional cell."], "caution": "Some of these results are doubtful; see the notes after them.", "structure": {"cell": {"a": 9.419}, "sites": [["Zr", "12a", 0.375, 0, 0.25], ["Pd", "12b", 0.875, 0, 0.25], ["Sb", "16c", 0.089, 0.089, 0.089]], "relaxed_in": "r²SCAN", "starting_structure": "a calculated one from the Alexandria database"}, "values": {"refractive_index_at_long_wavelengths": 5.2, "electronic_permittivity": 27.0, "refractive_index_at_589_nm": 4.28, "abbe_number": null, "onset_of_direct_absorption_at_1_per_μm_eV": 1.15, "onset_above_band_gap_eV": 0.32, "onset_of_direct_absorption_at_10_per_μm_eV": 1.27, "direct_absorption_at_589_nm_per_μm": 72, "efficiency_of_an_ideal_solar_cell_0.5_μm_thick_by_direct_absorption_percent": 21.2}, "ground_state": {"method": "r²SCAN", "program": "dft", "energy_above_hull_meV_per_atom": 58, "magnetic_order": "none"}, "notes_on_the_results": {"notes": ["Every transition is moved up by 0.16 eV, which makes the least direct gap 1.12 eV, as in HSE06. The band gap in HSE06 is 0.83 eV, and without phonons nothing is absorbed between the two.", "The transition across r²SCAN's least direct gap, at a point near k = (0.31, 0, 0), is weak: its Kane energy 2|p|²/m is 0.24 eV, as a mean over polarisations. That is summed over the 2 transitions within about 0.03 eV of the lowest. The first transition at that point whose mean Kane energy is 1 eV or more lies 0.52 eV higher.", "Up to 8 eV, the mean ε₂, smoothed by 0.1 eV, has a peak of 46 at 1.7 eV.", "Light of 589 nm lies above the direct gap, so the index there is the real part of a complex one, which we haven't tested and which can change fast with the wavelength. The index doesn't rise from 656 nm to 486, where it is 5.31 and 4.10, so it has no Abbe number.", "Sunlight (AM1.5G) offers 52.8 mA/cm² above the band gap of 0.83 eV, of which a film 500 nm thick on a mirror, with no reflection at its front, absorbs 42.5 by direct transitions. With only the radiative loss of a perfect absorber with that gap, a film's efficiency would be 21.2%.", "Spin–orbit coupling, which is left out, narrows the least direct gap by 0.09 eV, and may move the onsets by as much.", "The remaining notes are on the crystal's structure and ground state.", "Without spin–orbit coupling, a narrow gap in r²SCAN of a compound of Sb, Te, Hg or Tl can be too wide as well as too narrow."]}, "run_times": {"this_property": ["HSE06 single point with band energies (20 atoms, 32 k-points, bands at 2 k-points): 57 s on 16 vCPUs (AMD EPYC).", "r²SCAN single point with independent-particle optics (20 atoms, 5×5×5 k-mesh, 290 bands, k·p interpolation between the k-points): 2.2 min on 4 vCPUs (AMD EPYC).", "r²SCAN single point with independent-particle optics (20 atoms, 5×5×5 k-mesh, 1 k-point for the optics, 89 empty bands): 56 s on 4 vCPUs (AMD EPYC).", "Together these used 28 vCPU-minutes."]}}